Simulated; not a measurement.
{"material": "amorphous Ni₆₃Ir₂₈P₉", "nominal_atomic_percent": {"Ir": 28.0, "Ni": 63.0, "P": 9.0}, "how_its_cells_were_made": "The learned potential PET-MAD-S 1.6 cooled 6 melts of about 100 atoms (starting temperature 1800 to 2200 K) at 20 to 24 K/ps, with its pressure corrected to DFT's, to 45% of their starting temperature, and then to 300 K in a few ps. VASP, in r²SCAN at one k-point, without spin, then relaxed each glass's atoms and volume at 0 K. So fast a quench leaves more disorder than a real glass has, and the composition may really crystallise or unmix.", "cell": "Number 1 of 6. One cell's values scatter about the glass's.", "atoms_in_the_cell": {"Ir": 27, "Ni": 61, "P": 9}, "structure": {"method": "A learned potential's quench, relaxed in r²SCAN by VASP.", "cubic_cell_side_angstrom": 10.504, "positions_angstrom": {"Ir": [[3.72, 2.58, 6.31], [5.11, 7.18, 8.53], [2.32, 4.05, 1.39], [0.01, 6.26, 4.52], [6.56, 8.8, 6.74], [8.39, 3.5, 9.88], [0.08, 7.38, 9.03], [0.51, 6.01, 1.99], [5.66, 3.74, 10.2], [1.21, 2.66, 7.24], [8.51, 6.65, 2.68], [10.02, 3.98, 5.71], [9.94, 8.59, 5.64], [9.27, 5.8, 0.14], [8.34, 0.77, 9.49], [7.6, 7.77, 0.41], [9.41, 2.08, 3.88], [8.77, 6.79, 7.07], [0.4, 0.66, 8.77], [1.24, 9.13, 7.41], [2.89, 0.58, 3.54], [4.08, 2.11, 1.61], [8.29, 10.29, 4.73], [5.85, 7.16, 2.55], [10.18, 4.89, 8.29], [3.85, 9.01, 6.52], [1.1, 9.99, 1.75]], "Ni": [[1.79, 7.81, 2.95], [10.32, 3.72, 1.15], [1.0, 6.62, 6.85], [10.16, 0.64, 6.35], [5.54, 6.31, 0.35], [4.88, 4.54, 7.81], [6.32, 9.54, 9.38], [7.52, 7.74, 4.76], [4.07, 8.36, 0.27], [2.98, 3.22, 3.7], [0.78, 3.09, 9.62], [1.04, 1.95, 2.39], [1.9, 8.96, 4.96], [5.62, 9.76, 1.52], [2.19, 0.53, 6.1], [7.98, 4.37, 7.22], [9.36, 2.44, 7.9], [2.69, 5.59, 3.48], [1.3, 7.82, 0.6], [2.04, 1.35, 0.25], [3.91, 8.69, 2.86], [3.17, 3.13, 9.72], [1.32, 5.52, 10.17], [5.01, 2.22, 3.97], [4.84, 4.66, 2.47], [6.3, 1.04, 5.49], [9.07, 4.39, 3.07], [2.85, 1.08, 8.34], [2.54, 7.36, 8.82], [8.17, 2.33, 5.88], [10.02, 8.5, 3.13], [6.85, 2.39, 8.18], [3.26, 6.46, 1.41], [4.35, 0.45, 10.09], [1.17, 2.19, 4.85], [2.1, 9.62, 9.78], [7.79, 0.36, 7.19], [7.12, 5.57, 9.09], [10.18, 1.39, 0.52], [8.32, 2.5, 1.68], [5.72, 9.53, 4.22], [9.87, 9.38, 0.01], [7.25, 4.86, 1.4], [2.0, 4.56, 5.65], [3.71, 5.44, 9.81], [6.38, 1.36, 0.41], [4.61, 7.27, 4.78], [2.22, 4.72, 8.09], [6.12, 3.49, 6.02], [5.22, 0.45, 7.62], [0.8, 4.04, 3.48], [7.02, 3.5, 3.81], [9.18, 0.18, 2.25], [6.22, 6.11, 6.44], [4.38, 4.74, 5.09], [6.89, 0.95, 2.96], [3.53, 6.28, 6.83], [7.59, 8.99, 2.7], [0.34, 0.04, 4.09], [9.2, 9.21, 8.07], [8.1, 5.43, 5.0]], "P": [[4.71, 2.42, 8.44], [6.12, 5.62, 4.21], [3.38, 10.24, 1.4], [2.4, 6.89, 5.12], [7.68, 10.06, 0.79], [7.42, 7.75, 8.6], [6.18, 2.94, 1.91], [4.28, 0.43, 5.32], [4.05, 9.27, 8.77]]}}, "density": {"method": "The volume that VASP's r²SCAN gave after the learned potential's quench.", "known_error": "Against 31 measured amorphous metals it was 3% high on average, and its root-mean-square error in a change was 9%.", "g_per_cm3": 13.0}, "resistivity": {"method": "Calculated by the Kubo–Greenwood formula, in r²SCAN without spin, by our plane-wave PAW DFT code, at 500 eV on a shifted 3×3×3 mesh. The formula's delta function is broadened to a half-width of 0.1 eV at 1/e of its height. The conductivity is averaged over the axes. The structure is VASP's relaxed one, with no thermal motion, so the temperature enters only by the Fermi function. Spin–orbit coupling, localisation beyond the cell, and a real sample's impurities, voids and surfaces are left out.", "known_error": "It narrowly missed our bar on 93 measured amorphous metals with under 40% of Mn, Fe and Co. It was about 10% low on average, and the root-mean-square error of the logarithm was 26% (32% among films), against 53% for one constant. By a split made afterwards, the 71 that are based on transition metals give 21% against 28%, with 83% of clearly different pairs in the right order, where our bar is 85%. All ten that measure over 300 µΩ cm came out at 0.4 to 0.7 of that. Only one of the 93 held nitrogen, and none was a boride or phosphide of an early transition metal.", "cautions": ["Some of these results are doubtful; see the notes after them."], "at_300_k_microohm_cm": 99.2, "at_other_broadenings_microohm_cm": {"0.05 eV": 96.3, "0.2 eV": 98.9, "0.4 eV": 100.0}, "notes_on_the_results": {"cautions": ["Among the 16 checked alloys that were calculated at under 100 µΩ cm, one constant did nearly as well as this method (27% against 24%), and so good a conductor can need a larger cell."]}}, "density_of_states": {"method": "Our sums over the same levels, in r²SCAN without spin, by our plane-wave PAW DFT code, each broadened by exp(−x²/s²) with s = 0.15 eV, and counting both spins.", "known_error": "It wasn't checked against measurements. A measured Sommerfeld coefficient is larger than the bare one, by the electrons' coupling to vibrations and spins.", "at_the_fermi_level_per_ev_and_atom": 1.3}, "run_times": ["r²SCAN ground state and Kubo–Greenwood sums in our DFT code (97 atoms): 182 s on 16 vCPUs (AMD EPYC)."]}